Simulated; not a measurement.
{"formula": "LiNpF4", "space_group": "C2/c", "property": "band gap", "method": {"name": "HSE06, without phonons or spin–orbit coupling", "program": "dft", "known_error": "We have no test on such magnets, and in our tests on four magnetic dioxides of actinides HSE06 missed the measured gap by 0.3 eV on average."}, "notes": ["Whether the gap is direct is judged in the zone of the magnetic cell, which is twice as large as the crystal's primitive cell and folds its bands.", "Spin–orbit coupling, which is left out, splits a partly filled f shell, and may change this gap markedly.", "The remaining notes are on the crystal's structure and ground state.", "A partly filled 5f shell has several states in r²SCAN, and a calculation can end in one that is up to 0.1 eV per atom above the lowest, with another gap and another ranking of the magnetic orders.", "The ground state's moments on neptunium are the spins alone, without the orbital moments that spin–orbit coupling brings. The real moments on neptunium, and their order, may be quite different, or they may vanish.", "r²SCAN puts the filled 5f levels of neptunium too high and the empty ones too low, so the real gap may be much wider than r²SCAN's, as it was by 1.5 to 2 eV in our tests of three dioxides.", "r²SCAN can choose the wrong magnetic order, or give one to a crystal that really has none."], "caution": "The crystal's structure or ground state is in some doubt; see the notes after the results.", "values": {"band_gap_eV": 4.03, "gap_type": "direct", "least_direct_gap_eV": 4.03, "band_gap_with_spin_orbit_eV": null}, "structure": {"cell": {"a": 7.424, "b": 11.518, "c": 5.23, "beta": 133.94}, "sites": [["Li", "4e", 0, 0.1211, 0.25], ["Np", "4e", 0, 0.6258, 0.25], ["F", "8f", 0.1533, 0.2064, 0.1341], ["F", "8f", 0.2274, 0.4556, 0.3216]], "relaxed_in": "r²SCAN", "starting_structure": "a calculated one from the Alexandria database"}, "ground_state": {"method": "r²SCAN", "program": "dft", "energy_above_hull_meV_per_atom": 55, "band_gap_eV": 2.02, "band_gap_with_spin_orbit_eV": 1.83, "magnetic_order": "antiferromagnetic"}, "notes_on_the_results": {"notes": ["HSE06 with spin–orbit coupling isn't set up here for magnets. The change that the coupling makes in r²SCAN would leave a gap of 3.84 eV, but what it does to this partly filled shell there needn't hold in HSE06.", "The remaining notes are on the crystal's structure and ground state.", "Against the structure on which the magnetic orders were first compared, the lowest one's relaxation strains the crystal by up to 2.5% and shifts atoms by up to 0.09 Å."]}, "run_times": {"this_property": ["HSE06 single point with band energies, 2 runs (24 atoms, 24 k-points, bands at 5 k-points, spin-polarised): 5.7 to 13 min each on 16 vCPUs.", "PBEsol+U single point, 2 runs (24 atoms, 12 k-points, spin-polarised): 12 to 80 s each on 4 vCPUs.", "PBEsol+U search for the lowest filling of the orbitals (24 atoms, 12 k-points, spin-polarised, light settings): 2.9 min on 4 vCPUs (Intel Xeon).", "Together these used 5.3 vCPU-hours."]}}